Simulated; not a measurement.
{"material": "amorphous Hf₀.₆La₀.₄O₁.₅₄N₀.₁₇ on GaN", "family": "amorphous insulators on GaN and silicon carbide", "design": {"channel": "GaN", "host": "Hf", "guest": "La", "share": 0.4, "nitrogen": 0.1}, "what": "one periodic stack of amorphous Hf₀.₆La₀.₄O₁.₅₄N₀.₁₇ and GaN(0001), with two interfaces", "formula": "Ga120Hf22La15H18N127O65", "method": "Quenched from the melt with the learned potential PET-MAD, and partly relaxed in r²SCAN with the channel's inner planes held. The barriers use this stack's line-up, HSE06 edges for the channel, and dielectric-dependent PBE0 edges for the vibrating glass. The channel is two mirrored halves, whose backs are capped with hydrogen and face each other across a gap.", "check_against_measurements": {"summary": "Barriers for holes were compared with 18 photoemission values from three groups, mostly of simple oxides on GaN. A change of insulator within one group's values was 0.63 eV off, against 1.03 eV for predicting no change, but among the metal oxides alone it was hardly better than predicting no change. Barriers for electrons failed the same check (1.6 eV off, no better than no change), and oxynitrides, the interface's own dipole and the other properties are unchecked.", "properties": {"barrier for holes": {"bar": "missed, with an error in a change of 0.63 eV, where 0.5 was allowed and predicting no change gives 1.03", "least_change_taken_as_resolved": "0.65 eV"}}, "failed": {"barrier for electrons": "an error in a change of 1.63 eV, against a bar of 0.50 and 1.60 for predicting no change"}}, "known_limit": "Against 12 measured cases on GaN and SiC, ten of this method's conduction edges were within about 0.8 eV, as often high as low. MgO's was about 3 eV too low, and that of an oxide of Al and Ti 1.5 eV too high. So a change in the barrier for electrons between insulators was no better than predicting none.", "caveats": ["By our own rule, a cell is partly crystallised if its cations' strongest Bragg peak is over half a perfect crystal's. Glassy ones have 0.15 to 0.4 of it, and some lie between.", "The hybrid's gaps of these glasses can miss those of real films by about 2 eV either way. Silica's is 9.9 eV against a measured 8.9 (Afanas'ev and Stesmans, 2000), and MgO's barriers on GaN are 2.3 eV for holes and 0.1 for electrons, against a measured 1.2 and 2.8 (Supardan and colleagues, 2019)."], "against_photoemission": "This very pair wasn't compared. In the check's HfO₂ on GaN, the barrier for holes is 0.31 eV above the median of 2 series of measurements (whose values span 1.3 eV). Nitrogen moves the valence edge, and this design may miss by another amount.", "quench_ps": 13.8, "partly_crystallised": false, "strongest_bragg_peak_of_the_cations": 0.494, "barriers_ev": {"electrons": 1.791, "holes": -0.104}, "r2scan_gap_at_one_k_point_ev": 0.025, "largest_force_left_ev_angstrom": 0.078, "structure_from_learned_potential": {"lattice_angstrom": [[9.567, 5.524, 0.0], [-9.567, 5.524, 0.0], [0.0, 0.0, 45.744]], "sites_fractional": [["Ga", 0.0026, 0.5005, 0.6144], ["Ga", 0.1663, 0.8342, 0.6048], ["Ga", 0.0003, 0.0031, 0.6164], ["Ga", 0.165, 0.3355, 0.6148], ["Ga", 0.3363, 0.6661, 0.614], ["Ga", 0.336, 0.1722, 0.6049], ["Ga", 0.5011, 0.5055, 0.6113], ["Ga", 0.6671, 0.8411, 0.613], ["Ga", 0.5017, 0.0039, 0.6137], ["Ga", 0.6764, 0.3457, 0.6141], ["Ga", 0.8314, 0.6725, 0.611], ["Ga", 0.8331, 0.1718, 0.6156], ["N", 0.1697, 0.6683, 0.6], ["N", 0.3342, 0.0032, 0.5987], ["N", 0.1663, 0.169, 0.6005], ["N", 0.33, 0.4981, 0.5991], ["N", 0.4983, 0.8362, 0.5996], ["N", 0.5047, 0.3383, 0.5994], ["N", 0.6656, 0.6734, 0.5981], ["N", 0.8374, 0.0061, 0.6007], ["N", 0.6675, 0.1722, 0.6004], ["N", 0.8416, 0.5096, 0.599], ["N", 0.0024, 0.8408, 0.5994], ["N", 0.0002, 0.3342, 0.6], ["Ga", 0.1668, 0.664, 0.5558], ["Ga", 0.3355, 0.0004, 0.5544], ["Ga", 0.1639, 0.1669, 0.5561], ["Ga", 0.3323, 0.4994, 0.5563], ["Ga", 0.5, 0.8333, 0.5566], ["Ga", 0.5035, 0.3363, 0.5554], ["Ga", 0.6664, 0.6682, 0.5557], ["Ga", 0.8337, 0.0012, 0.5572], ["Ga", 0.6678, 0.1677, 0.5571], ["Ga", 0.8349, 0.5009, 0.5563], ["Ga", 0.9982, 0.8346, 0.5555], ["Ga", 0.9994, 0.3328, 0.557], ["N", 0.0, 0.5, 0.5426], ["N", 0.1667, 0.8333, 0.5426], ["N", 0.0, 0.0, 0.5426], ["N", 0.1667, 0.3333, 0.5426], ["N", 0.3333, 0.6667, 0.5426], ["N", 0.3333, 0.1667, 0.5426], ["N", 0.5, 0.5, 0.5426], ["N", 0.6667, 0.8333, 0.5426], ["N", 0.5, 0.0, 0.5426], ["N", 0.6667, 0.3333, 0.5426], ["N", 0.8333, 0.6667, 0.5426], ["N", 0.8333, 0.1667, 0.5426], ["Ga", 0.0, 0.5, 0.4998], ["Ga", 0.1667, 0.8333, 0.4998], ["Ga", 0.0, 0.0, 0.4998], ["Ga", 0.1667, 0.3333, 0.4998], ["Ga", 0.3333, 0.6667, 0.4998], ["Ga", 0.3333, 0.1667, 0.4998], ["Ga", 0.5, 0.5, 0.4998], ["Ga", 0.6667, 0.8333, 0.4998], ["Ga", 0.5, 0.0, 0.4998], ["Ga", 0.6667, 0.3333, 0.4998], ["Ga", 0.8333, 0.6667, 0.4998], ["Ga", 0.8333, 0.1667, 0.4998], ["N", 0.1667, 0.6667, 0.4858], ["N", 0.3333, 1.0, 0.4858], ["N", 0.1667, 0.1667, 0.4858], ["N", 0.3333, 0.5, 0.4858], ["N", 0.5, 0.8333, 0.4858], ["N", 0.5, 0.3333, 0.4858], ["N", 0.6667, 0.6667, 0.4858], ["N", 0.8333, 1.0, 0.4858], ["N", 0.6667, 0.1667, 0.4858], ["N", 0.8333, 0.5, 0.4858], ["N", 0.0, 0.8333, 0.4858], ["N", 1.0, 0.3333, 0.4858], ["Ga", 0.1667, 0.6667, 0.443], ["Ga", 0.3333, 1.0, 0.443], ["Ga", 0.1667, 0.1667, 0.443], ["Ga", 0.3333, 0.5, 0.443], ["Ga", 0.5, 0.8333, 0.443], ["Ga", 0.5, 0.3333, 0.443], ["Ga", 0.6667, 0.6667, 0.443], ["Ga", 0.8333, 1.0, 0.443], ["Ga", 0.6667, 0.1667, 0.443], ["Ga", 0.8333, 0.5, 0.443], ["Ga", 0.0, 0.8333, 0.443], ["Ga", 1.0, 0.3333, 0.443], ["N", 0.0, 0.5, 0.429], ["N", 0.1667, 0.8333, 0.429], ["N", 0.0, 0.0, 0.429], ["N", 0.1667, 0.3333, 0.429], ["N", 0.3333, 0.6667, 0.429], ["N", 0.3333, 0.1667, 0.429], ["N", 0.5, 0.5, 0.429], ["N", 0.6667, 0.8333, 0.429], ["N", 0.5, 0.0, 0.429], ["N", 0.6667, 0.3333, 0.429], ["N", 0.8333, 0.6667, 0.429], ["N", 0.8333, 0.1667, 0.429], ["Ga", 0.0, 0.5, 0.3863], ["Ga", 0.1667, 0.8333, 0.3863], ["Ga", 0.0, 0.0, 0.3863], ["Ga", 0.1667, 0.3333, 0.3863], ["Ga", 0.3333, 0.6667, 0.3863], ["Ga", 0.3333, 0.1667, 0.3863], ["Ga", 0.5, 0.5, 0.3863], ["Ga", 0.6667, 0.8333, 0.3863], ["Ga", 0.5, 0.0, 0.3863], ["Ga", 0.6667, 0.3333, 0.3863], ["Ga", 0.8333, 0.6667, 0.3863], ["Ga", 0.8333, 0.1667, 0.3863], ["N", 0.1667, 0.6667, 0.3723], ["N", 0.3333, 1.0, 0.3723], ["N", 0.1667, 0.1667, 0.3723], ["N", 0.3333, 0.5, 0.3723], ["N", 0.5, 0.8333, 0.3723], ["N", 0.5, 0.3333, 0.3723], ["N", 0.6667, 0.6667, 0.3723], ["N", 0.8333, 1.0, 0.3723], ["N", 0.6667, 0.1667, 0.3723], ["N", 0.8333, 0.5, 0.3723], ["N", 0.0, 0.8333, 0.3723], ["N", 1.0, 0.3333, 0.3723], ["H", 0.3333, 1.0, 0.35], ["H", 0.1667, 0.1667, 0.35], ["H", 0.3333, 0.5, 0.35], ["H", 0.5, 0.8333, 0.35], ["H", 0.6667, 0.6667, 0.35], ["H", 0.6667, 0.1667, 0.35], ["H", 0.8333, 0.5, 0.35], ["H", 0.0, 0.8333, 0.35], ["H", 1.0, 0.3333, 0.35], ["Ga", 0.004, 0.4914, 0.0007], ["Ga", 0.16, 0.8233, 0.0017], ["Ga", 0.0043, 0.9998, 0.0105], ["Ga", 0.1713, 0.3327, 1.0], ["Ga", 0.3388, 0.6734, 0.9971], ["Ga", 0.3386, 0.153, 0.9978], ["Ga", 0.4979, 0.4954, 0.9989], ["Ga", 0.6672, 0.8274, 0.0003], ["Ga", 0.4995, 0.9964, 0.0097], ["Ga", 0.6735, 0.3372, 0.9982], ["Ga", 0.83, 0.6661, 0.0014], ["Ga", 0.8348, 0.1619, 0.0001], ["N", 0.1683, 0.6613, 0.0136], ["N", 0.3287, 0.9896, 0.0155], ["N", 0.1765, 0.1655, 0.0128], ["N", 0.3337, 0.5024, 0.0128], ["N", 0.5046, 0.8322, 0.0153], ["N", 0.4996, 0.3256, 0.0123], ["N", 0.6617, 0.6607, 0.0147], ["N", 0.8343, 0.9967, 0.0149], ["N", 0.6687, 0.1666, 0.0131], ["N", 0.839, 0.501, 0.0136], ["N", 0.9984, 0.8301, 0.0163], ["N", 0.0009, 0.3245, 0.0148], ["Ga", 0.1675, 0.6652, 0.0565], ["Ga", 0.3307, 0.9994, 0.0584], ["Ga", 0.171, 0.17, 0.0576], ["Ga", 0.3342, 0.5014, 0.0559], ["Ga", 0.4998, 0.8302, 0.0581], ["Ga", 0.5004, 0.3329, 0.0558], ["Ga", 0.6655, 0.6653, 0.0571], ["Ga", 0.8309, 0.9995, 0.0582], ["Ga", 0.6692, 0.1696, 0.0576], ["Ga", 0.8344, 0.5001, 0.0566], ["Ga", 0.9994, 0.8304, 0.0589], ["Ga", 0.0006, 0.3328, 0.0571], ["N", 0.0, 0.5, 0.0708], ["N", 0.1667, 0.8333, 0.0708], ["N", 0.0, 0.0, 0.0708], ["N", 0.1667, 0.3333, 0.0708], ["N", 0.3333, 0.6667, 0.0708], ["N", 0.3333, 0.1667, 0.0708], ["N", 0.5, 0.5, 0.0708], ["N", 0.6667, 0.8333, 0.0708], ["N", 0.5, 0.0, 0.0708], ["N", 0.6667, 0.3333, 0.0708], ["N", 0.8333, 0.6667, 0.0708], ["N", 0.8333, 0.1667, 0.0708], ["Ga", 0.0, 0.5, 0.1136], ["Ga", 0.1667, 0.8333, 0.1136], ["Ga", 0.0, 0.0, 0.1136], ["Ga", 0.1667, 0.3333, 0.1136], ["Ga", 0.3333, 0.6667, 0.1136], ["Ga", 0.3333, 0.1667, 0.1136], ["Ga", 0.5, 0.5, 0.1136], ["Ga", 0.6667, 0.8333, 0.1136], ["Ga", 0.5, 0.0, 0.1136], ["Ga", 0.6667, 0.3333, 0.1136], ["Ga", 0.8333, 0.6667, 0.1136], ["Ga", 0.8333, 0.1667, 0.1136], ["N", 0.1667, 0.6667, 0.1275], ["N", 0.3333, 1.0, 0.1275], ["N", 0.1667, 0.1667, 0.1275], ["N", 0.3333, 0.5, 0.1275], ["N", 0.5, 0.8333, 0.1275], ["N", 0.5, 0.3333, 0.1275], ["N", 0.6667, 0.6667, 0.1275], ["N", 0.8333, 1.0, 0.1275], ["N", 0.6667, 0.1667, 0.1275], ["N", 0.8333, 0.5, 0.1275], ["N", 0.0, 0.8333, 0.1275], ["N", 1.0, 0.3333, 0.1275], ["Ga", 0.1667, 0.6667, 0.1703], ["Ga", 0.3333, 1.0, 0.1703], ["Ga", 0.1667, 0.1667, 0.1703], ["Ga", 0.3333, 0.5, 0.1703], ["Ga", 0.5, 0.8333, 0.1703], ["Ga", 0.5, 0.3333, 0.1703], ["Ga", 0.6667, 0.6667, 0.1703], ["Ga", 0.8333, 1.0, 0.1703], ["Ga", 0.6667, 0.1667, 0.1703], ["Ga", 0.8333, 0.5, 0.1703], ["Ga", 0.0, 0.8333, 0.1703], ["Ga", 1.0, 0.3333, 0.1703], ["N", 0.0, 0.5, 0.1843], ["N", 0.1667, 0.8333, 0.1843], ["N", 0.0, 0.0, 0.1843], ["N", 0.1667, 0.3333, 0.1843], ["N", 0.3333, 0.6667, 0.1843], ["N", 0.3333, 0.1667, 0.1843], ["N", 0.5, 0.5, 0.1843], ["N", 0.6667, 0.8333, 0.1843], ["N", 0.5, 0.0, 0.1843], ["N", 0.6667, 0.3333, 0.1843], ["N", 0.8333, 0.6667, 0.1843], ["N", 0.8333, 0.1667, 0.1843], ["Ga", 0.0, 0.5, 0.2271], ["Ga", 0.1667, 0.8333, 0.2271], ["Ga", 0.0, 0.0, 0.2271], ["Ga", 0.1667, 0.3333, 0.2271], ["Ga", 0.3333, 0.6667, 0.2271], ["Ga", 0.3333, 0.1667, 0.2271], ["Ga", 0.5, 0.5, 0.2271], ["Ga", 0.6667, 0.8333, 0.2271], ["Ga", 0.5, 0.0, 0.2271], ["Ga", 0.6667, 0.3333, 0.2271], ["Ga", 0.8333, 0.6667, 0.2271], ["Ga", 0.8333, 0.1667, 0.2271], ["N", 0.1667, 0.6667, 0.2411], ["N", 0.3333, 1.0, 0.2411], ["N", 0.1667, 0.1667, 0.2411], ["N", 0.3333, 0.5, 0.2411], ["N", 0.5, 0.8333, 0.2411], ["N", 0.5, 0.3333, 0.2411], ["N", 0.6667, 0.6667, 0.2411], ["N", 0.8333, 1.0, 0.2411], ["N", 0.6667, 0.1667, 0.2411], ["N", 0.8333, 0.5, 0.2411], ["N", 0.0, 0.8333, 0.2411], ["N", 1.0, 0.3333, 0.2411], ["H", 0.3333, 1.0, 0.2634], ["H", 0.1667, 0.1667, 0.2634], ["H", 0.3333, 0.5, 0.2634], ["H", 0.5, 0.8333, 0.2634], ["H", 0.6667, 0.6667, 0.2634], ["H", 0.6667, 0.1667, 0.2634], ["H", 0.8333, 0.5, 0.2634], ["H", 0.0, 0.8333, 0.2634], ["H", 1.0, 0.3333, 0.2634], ["O", 0.7013, 0.569, 0.702], ["La", 0.5264, 0.7487, 0.8129], ["O", 0.6669, 0.8582, 0.6541], ["La", 0.8998, 0.5897, 0.6812], ["O", 0.1832, 0.0762, 0.7249], ["Hf", 0.3425, 0.4901, 0.6801], ["O", 0.6119, 0.6038, 0.8397], ["O", 0.3435, 0.3027, 0.693], ["O", 0.8319, 0.1468, 0.9596], ["O", 0.7219, 0.8953, 0.9017], ["O", 0.1048, 0.4254, 0.9039], ["O", 0.9358, 0.6324, 0.7339], ["La", 0.5368, 0.0146, 0.7532], ["O", 0.8356, 0.2209, 0.8445], ["O", 0.4745, 0.0032, 0.6531], ["O", 0.9718, 0.4277, 0.7701], ["La", 0.8927, 0.9014, 0.9374], ["La", 0.4182, 0.8312, 0.6865], ["O", 0.6041, 0.309, 0.7287], ["O", 0.3241, 0.1656, 0.8622], ["O", 0.3758, 0.7276, 0.9587], ["La", 0.1406, 0.618, 0.7962], ["N", 0.1984, 0.4892, 0.7098], ["O", 0.4065, 0.041, 0.7172], ["O", 0.6474, 0.01, 0.7058], ["La", 0.322, 0.0243, 0.8234], ["O", 0.3577, 0.0977, 0.9589], ["O", 0.3232, 0.5573, 0.7891], ["Hf", 0.0022, 0.7025, 0.871], ["O", 0.1379, 0.0145, 0.9147], ["O", 0.5789, 0.3443, 0.8832], ["N", 0.9843, 0.1721, 0.7043], ["O", 0.0165, 0.4943, 0.6546], ["O", 0.874, 0.4936, 0.8843], ["Hf", 0.3955, 0.2364, 0.7328], ["O", 0.6943, 0.3582, 0.9584], ["O", 0.1213, 0.8128, 0.9628], ["O", 0.9949, 0.7162, 0.7953], ["La", 0.6967, 0.6945, 0.7428], ["O", 0.1227, 0.0288, 0.8009], ["Hf", 0.1353, 0.1473, 0.6884], ["La", 0.8981, 0.5634, 0.9356], ["O", 0.7049, 0.5005, 0.7749], ["O", 0.3223, 0.3316, 0.9042], ["N", 0.3503, 0.6293, 0.8743], ["O", 0.1608, 0.3266, 0.6566], ["La", 0.6201, 0.2039, 0.6834], ["O", 0.183, 0.8764, 0.8597], ["Hf", 0.003, 0.2962, 0.9372], ["La", 0.6061, 0.9767, 0.9346], ["Hf", 0.8261, 0.0735, 0.8732], ["O", 0.782, 0.7912, 0.7929], ["O", 0.8585, 0.3702, 0.7068], ["La", 0.1365, 0.861, 0.749], ["O", 0.4776, 0.4771, 0.9594], ["O", 0.9745, 0.1387, 0.9073], ["N", 0.2819, 0.748, 0.749], ["Hf", 0.8856, 0.267, 0.8006], ["O", 0.0015, 0.0754, 0.8543], ["O", 0.8323, 0.696, 0.9622], ["N", 0.3171, 0.8477, 0.7745], ["O", 0.5685, 0.19, 0.8339], ["Hf", 0.7229, 0.3087, 0.8646], ["O", 0.5441, 0.7685, 0.7626], ["O", 0.7772, 0.4471, 0.8277], ["O", 0.5621, 0.5739, 0.8958], ["O", 0.3349, 0.6464, 0.654], ["Hf", 0.8124, 0.4234, 0.7463], ["O", 0.4007, 0.9251, 0.9078], ["Hf", 0.9338, 0.9632, 0.8156], ["O", 0.0124, 0.0154, 0.657], ["O", 0.1606, 0.3175, 0.9595], ["Hf", 0.163, 0.4692, 0.8623], ["Hf", 0.3522, 0.599, 0.7436], ["O", 0.8266, 0.704, 0.6503], ["Hf", 0.3138, 0.7927, 0.8717], ["N", 0.7122, 0.2353, 0.7773], ["Hf", 0.8047, 0.6297, 0.8099], ["Hf", 0.4558, 0.407, 0.8622], ["La", 0.4975, 0.3149, 0.9321], ["Hf", 0.5924, 0.3047, 0.7982], ["O", 0.5063, 0.5259, 0.6512], ["O", 0.4224, 0.873, 0.8365], ["O", 0.8702, 0.7412, 0.9007], ["La", 0.3658, 0.556, 0.9259], ["O", 0.7998, 0.8481, 0.7041], ["O", 0.1216, 0.6265, 0.8513], ["O", 0.918, 0.1107, 0.7937], ["O", 0.4516, 0.3571, 0.8184], ["O", 0.83, 0.1782, 0.6565], ["Hf", 0.1706, 0.1609, 0.8832], ["Hf", 0.237, 0.9215, 0.93], ["O", 0.7336, 0.9012, 0.8455], ["O", 0.1207, 0.7328, 0.9076], ["Hf", 0.6614, 0.6834, 0.6746], ["O", 0.7013, 0.3852, 0.653], ["N", 0.4927, 0.6487, 0.7063], ["La", 0.241, 0.3117, 0.7968], ["O", 0.6849, 0.8544, 0.9609], ["O", 0.4174, 0.1651, 0.7749], ["O", 0.8887, 0.7679, 0.8455], ["O", 0.0025, 0.4571, 0.9606], ["Hf", 0.7146, 0.7345, 0.8744], ["O", 0.7234, 0.1603, 0.8958], ["Hf", 0.8083, 0.0163, 0.6845], ["O", 0.2451, 0.3454, 0.8522], ["O", 0.3704, 0.3894, 0.7522], ["O", 0.0812, 0.3989, 0.8197], ["Hf", 0.0202, 0.3594, 0.6865]]}, "structure_after_r2scan": {"lattice_angstrom": [[9.567, 5.524, 0.0], [-9.567, 5.524, 0.0], [0.0, 0.0, 45.744]], "sites_fractional": [["Ga", 0.0018, 0.5003, 0.6144], ["Ga", 0.1647, 0.8332, 0.6135], ["Ga", 0.999, 0.9999, 0.6158], ["Ga", 0.1627, 0.3336, 0.6147], ["Ga", 0.3333, 0.6654, 0.614], ["Ga", 0.3342, 0.1688, 0.6059], ["Ga", 0.4993, 0.5041, 0.6111], ["Ga", 0.6663, 0.8396, 0.6127], ["Ga", 0.4989, 0.0023, 0.6139], ["Ga", 0.6745, 0.3436, 0.6138], ["Ga", 0.8311, 0.6716, 0.611], ["Ga", 0.8313, 0.1699, 0.6155], ["N", 0.1678, 0.6677, 0.5997], ["N", 0.3315, 0.0004, 0.5986], ["N", 0.1656, 0.1682, 0.6001], ["N", 0.3282, 0.4971, 0.5989], ["N", 0.4976, 0.8353, 0.5994], ["N", 0.5022, 0.3366, 0.5991], ["N", 0.6642, 0.6717, 0.5978], ["N", 0.8363, 0.0052, 0.6002], ["N", 0.666, 0.1704, 0.6], ["N", 0.8396, 0.5077, 0.5987], ["N", 0.0017, 0.8389, 0.5991], ["N", 0.9982, 0.3326, 0.5998], ["Ga", 0.1666, 0.6663, 0.557], ["Ga", 0.3332, 0.998, 0.5557], ["Ga", 0.1641, 0.1669, 0.5565], ["Ga", 0.3317, 0.4996, 0.5567], ["Ga", 0.4995, 0.8332, 0.5569], ["Ga", 0.5025, 0.3354, 0.5558], ["Ga", 0.6667, 0.6682, 0.5559], ["Ga", 0.834, 0.0012, 0.5574], ["Ga", 0.6671, 0.167, 0.5574], ["Ga", 0.8351, 0.5012, 0.5566], ["Ga", 0.0007, 0.8346, 0.5566], ["Ga", 0.9993, 0.333, 0.5573], ["N", 0.0, 0.5, 0.5426], ["N", 0.1667, 0.8333, 0.5426], ["N", 0.0, 0.0, 0.5426], ["N", 0.1667, 0.3333, 0.5426], ["N", 0.3333, 0.6667, 0.5426], ["N", 0.3333, 0.1667, 0.5426], ["N", 0.5, 0.5, 0.5426], ["N", 0.6667, 0.8333, 0.5426], ["N", 0.5, 0.0, 0.5426], ["N", 0.6667, 0.3333, 0.5426], ["N", 0.8333, 0.6667, 0.5426], ["N", 0.8333, 0.1667, 0.5426], ["Ga", 0.0, 0.5, 0.4998], ["Ga", 0.1667, 0.8333, 0.4998], ["Ga", 0.0, 0.0, 0.4998], ["Ga", 0.1667, 0.3333, 0.4998], ["Ga", 0.3333, 0.6667, 0.4998], ["Ga", 0.3333, 0.1667, 0.4998], ["Ga", 0.5, 0.5, 0.4998], ["Ga", 0.6667, 0.8333, 0.4998], ["Ga", 0.5, 0.0, 0.4998], ["Ga", 0.6667, 0.3333, 0.4998], ["Ga", 0.8333, 0.6667, 0.4998], ["Ga", 0.8333, 0.1667, 0.4998], ["N", 0.1667, 0.6667, 0.4858], ["N", 0.3333, 1.0, 0.4858], ["N", 0.1667, 0.1667, 0.4858], ["N", 0.3333, 0.5, 0.4858], ["N", 0.5, 0.8333, 0.4858], ["N", 0.5, 0.3333, 0.4858], ["N", 0.6667, 0.6667, 0.4858], ["N", 0.8333, 1.0, 0.4858], ["N", 0.6667, 0.1667, 0.4858], ["N", 0.8333, 0.5, 0.4858], ["N", 0.0, 0.8333, 0.4858], ["N", 1.0, 0.3333, 0.4858], ["Ga", 0.1667, 0.6667, 0.443], ["Ga", 0.3333, 1.0, 0.443], ["Ga", 0.1667, 0.1667, 0.443], ["Ga", 0.3333, 0.5, 0.443], ["Ga", 0.5, 0.8333, 0.443], ["Ga", 0.5, 0.3333, 0.443], ["Ga", 0.6667, 0.6667, 0.443], ["Ga", 0.8333, 1.0, 0.443], ["Ga", 0.6667, 0.1667, 0.443], ["Ga", 0.8333, 0.5, 0.443], ["Ga", 0.0, 0.8333, 0.443], ["Ga", 1.0, 0.3333, 0.443], ["N", 0.0, 0.5, 0.429], ["N", 0.1667, 0.8333, 0.429], ["N", 0.0, 0.0, 0.429], ["N", 0.1667, 0.3333, 0.429], ["N", 0.3333, 0.6667, 0.429], ["N", 0.3333, 0.1667, 0.429], ["N", 0.5, 0.5, 0.429], ["N", 0.6667, 0.8333, 0.429], ["N", 0.5, 0.0, 0.429], ["N", 0.6667, 0.3333, 0.429], ["N", 0.8333, 0.6667, 0.429], ["N", 0.8333, 0.1667, 0.429], ["Ga", 0.0, 0.5, 0.3863], ["Ga", 0.1667, 0.8333, 0.3863], ["Ga", 0.0, 0.0, 0.3863], ["Ga", 0.1667, 0.3333, 0.3863], ["Ga", 0.3333, 0.6667, 0.3863], ["Ga", 0.3333, 0.1667, 0.3863], ["Ga", 0.5, 0.5, 0.3863], ["Ga", 0.6667, 0.8333, 0.3863], ["Ga", 0.5, 0.0, 0.3863], ["Ga", 0.6667, 0.3333, 0.3863], ["Ga", 0.8333, 0.6667, 0.3863], ["Ga", 0.8333, 0.1667, 0.3863], ["N", 0.1667, 0.6667, 0.3723], ["N", 0.3333, 1.0, 0.3723], ["N", 0.1667, 0.1667, 0.3723], ["N", 0.3333, 0.5, 0.3723], ["N", 0.5, 0.8333, 0.3723], ["N", 0.5, 0.3333, 0.3723], ["N", 0.6667, 0.6667, 0.3723], ["N", 0.8333, 1.0, 0.3723], ["N", 0.6667, 0.1667, 0.3723], ["N", 0.8333, 0.5, 0.3723], ["N", 0.0, 0.8333, 0.3723], ["N", 1.0, 0.3333, 0.3723], ["H", 0.3333, 1.0, 0.35], ["H", 0.1667, 0.1667, 0.35], ["H", 0.3333, 0.5, 0.35], ["H", 0.5, 0.8333, 0.35], ["H", 0.6667, 0.6667, 0.35], ["H", 0.6667, 0.1667, 0.35], ["H", 0.8333, 0.5, 0.35], ["H", 0.0, 0.8333, 0.35], ["H", 1.0, 0.3333, 0.35], ["Ga", 0.0026, 0.4915, 0.0008], ["Ga", 0.1566, 0.8223, 0.0016], ["Ga", 0.0037, 0.0002, 0.9992], ["Ga", 0.1709, 0.3316, 0.0], ["Ga", 0.3368, 0.6737, 0.9972], ["Ga", 0.3348, 0.1536, 0.9977], ["Ga", 0.4973, 0.498, 0.9985], ["Ga", 0.6683, 0.8317, 0.0001], ["Ga", 0.4976, 0.9973, 0.0092], ["Ga", 0.6722, 0.3378, 0.9974], ["Ga", 0.8319, 0.6697, 0.001], ["Ga", 0.8327, 0.1598, 0.0002], ["N", 0.167, 0.661, 0.0139], ["N", 0.327, 0.9901, 0.0152], ["N", 0.176, 0.1668, 0.0132], ["N", 0.3331, 0.5036, 0.0129], ["N", 0.5024, 0.8329, 0.0151], ["N", 0.4992, 0.3274, 0.0119], ["N", 0.6616, 0.6625, 0.0143], ["N", 0.8333, 0.9975, 0.0151], ["N", 0.6669, 0.1676, 0.0132], ["N", 0.8374, 0.5009, 0.0133], ["N", 0.9984, 0.832, 0.0159], ["N", 1.0, 0.3248, 0.0147], ["Ga", 0.1671, 0.6656, 0.0564], ["Ga", 0.3301, 0.9993, 0.058], ["Ga", 0.1677, 0.1666, 0.0561], ["Ga", 0.3334, 0.5008, 0.0557], ["Ga", 0.5003, 0.8305, 0.0577], ["Ga", 0.4996, 0.3327, 0.0553], ["Ga", 0.6657, 0.6658, 0.0566], ["Ga", 0.8338, 0.9996, 0.0569], ["Ga", 0.6694, 0.1696, 0.0572], ["Ga", 0.8343, 0.5009, 0.0561], ["Ga", 0.9992, 0.8335, 0.0574], ["Ga", 0.0006, 0.3323, 0.0569], ["N", 0.0, 0.5, 0.0708], ["N", 0.1667, 0.8333, 0.0708], ["N", 0.0, 0.0, 0.0708], ["N", 0.1667, 0.3333, 0.0708], ["N", 0.3333, 0.6667, 0.0708], ["N", 0.3333, 0.1667, 0.0708], ["N", 0.5, 0.5, 0.0708], ["N", 0.6667, 0.8333, 0.0708], ["N", 0.5, 0.0, 0.0708], ["N", 0.6667, 0.3333, 0.0708], ["N", 0.8333, 0.6667, 0.0708], ["N", 0.8333, 0.1667, 0.0708], ["Ga", 0.0, 0.5, 0.1136], ["Ga", 0.1667, 0.8333, 0.1136], ["Ga", 0.0, 0.0, 0.1136], ["Ga", 0.1667, 0.3333, 0.1136], ["Ga", 0.3333, 0.6667, 0.1136], ["Ga", 0.3333, 0.1667, 0.1136], ["Ga", 0.5, 0.5, 0.1136], ["Ga", 0.6667, 0.8333, 0.1136], ["Ga", 0.5, 0.0, 0.1136], ["Ga", 0.6667, 0.3333, 0.1136], ["Ga", 0.8333, 0.6667, 0.1136], ["Ga", 0.8333, 0.1667, 0.1136], ["N", 0.1667, 0.6667, 0.1275], ["N", 0.3333, 1.0, 0.1275], ["N", 0.1667, 0.1667, 0.1275], ["N", 0.3333, 0.5, 0.1275], ["N", 0.5, 0.8333, 0.1275], ["N", 0.5, 0.3333, 0.1275], ["N", 0.6667, 0.6667, 0.1275], ["N", 0.8333, 1.0, 0.1275], ["N", 0.6667, 0.1667, 0.1275], ["N", 0.8333, 0.5, 0.1275], ["N", 0.0, 0.8333, 0.1275], ["N", 1.0, 0.3333, 0.1275], ["Ga", 0.1667, 0.6667, 0.1703], ["Ga", 0.3333, 1.0, 0.1703], ["Ga", 0.1667, 0.1667, 0.1703], ["Ga", 0.3333, 0.5, 0.1703], ["Ga", 0.5, 0.8333, 0.1703], ["Ga", 0.5, 0.3333, 0.1703], ["Ga", 0.6667, 0.6667, 0.1703], ["Ga", 0.8333, 1.0, 0.1703], ["Ga", 0.6667, 0.1667, 0.1703], ["Ga", 0.8333, 0.5, 0.1703], ["Ga", 0.0, 0.8333, 0.1703], ["Ga", 1.0, 0.3333, 0.1703], ["N", 0.0, 0.5, 0.1843], ["N", 0.1667, 0.8333, 0.1843], ["N", 0.0, 0.0, 0.1843], ["N", 0.1667, 0.3333, 0.1843], ["N", 0.3333, 0.6667, 0.1843], ["N", 0.3333, 0.1667, 0.1843], ["N", 0.5, 0.5, 0.1843], ["N", 0.6667, 0.8333, 0.1843], ["N", 0.5, 0.0, 0.1843], ["N", 0.6667, 0.3333, 0.1843], ["N", 0.8333, 0.6667, 0.1843], ["N", 0.8333, 0.1667, 0.1843], ["Ga", 0.0, 0.5, 0.2271], ["Ga", 0.1667, 0.8333, 0.2271], ["Ga", 0.0, 0.0, 0.2271], ["Ga", 0.1667, 0.3333, 0.2271], ["Ga", 0.3333, 0.6667, 0.2271], ["Ga", 0.3333, 0.1667, 0.2271], ["Ga", 0.5, 0.5, 0.2271], ["Ga", 0.6667, 0.8333, 0.2271], ["Ga", 0.5, 0.0, 0.2271], ["Ga", 0.6667, 0.3333, 0.2271], ["Ga", 0.8333, 0.6667, 0.2271], ["Ga", 0.8333, 0.1667, 0.2271], ["N", 0.1667, 0.6667, 0.2411], ["N", 0.3333, 1.0, 0.2411], ["N", 0.1667, 0.1667, 0.2411], ["N", 0.3333, 0.5, 0.2411], ["N", 0.5, 0.8333, 0.2411], ["N", 0.5, 0.3333, 0.2411], ["N", 0.6667, 0.6667, 0.2411], ["N", 0.8333, 1.0, 0.2411], ["N", 0.6667, 0.1667, 0.2411], ["N", 0.8333, 0.5, 0.2411], ["N", 0.0, 0.8333, 0.2411], ["N", 1.0, 0.3333, 0.2411], ["H", 0.3333, 1.0, 0.2634], ["H", 0.1667, 0.1667, 0.2634], ["H", 0.3333, 0.5, 0.2634], ["H", 0.5, 0.8333, 0.2634], ["H", 0.6667, 0.6667, 0.2634], ["H", 0.6667, 0.1667, 0.2634], ["H", 0.8333, 0.5, 0.2634], ["H", 0.0, 0.8333, 0.2634], ["H", 1.0, 0.3333, 0.2634], ["O", 0.6949, 0.5643, 0.7009], ["La", 0.5144, 0.747, 0.8122], ["O", 0.6686, 0.8576, 0.653], ["La", 0.8974, 0.5905, 0.6815], ["O", 0.1757, 0.0706, 0.7242], ["Hf", 0.3373, 0.4873, 0.6794], ["O", 0.5969, 0.5997, 0.8385], ["O", 0.3369, 0.2977, 0.6921], ["O", 0.8232, 0.1506, 0.9595], ["O", 0.7067, 0.8921, 0.9002], ["O", 0.0894, 0.4233, 0.9044], ["O", 0.9246, 0.6361, 0.7338], ["La", 0.5283, 0.0146, 0.753], ["O", 0.83, 0.2245, 0.8445], ["O", 0.4715, 0.0039, 0.6529], ["O", 0.9643, 0.4317, 0.7701], ["La", 0.8798, 0.8947, 0.9363], ["La", 0.402, 0.8287, 0.6878], ["O", 0.5956, 0.3083, 0.7282], ["O", 0.3094, 0.1619, 0.8624], ["O", 0.368, 0.7253, 0.9586], ["La", 0.138, 0.622, 0.7966], ["N", 0.1937, 0.4868, 0.7088], ["O", 0.4026, 0.0422, 0.7154], ["O", 0.639, 0.0066, 0.7056], ["La", 0.3107, 0.0273, 0.8235], ["O", 0.3551, 0.0987, 0.9583], ["O", 0.3131, 0.5544, 0.7881], ["Hf", 0.9869, 0.7007, 0.8704], ["O", 0.1268, 0.0081, 0.9142], ["O", 0.5641, 0.3397, 0.8825], ["N", 0.9774, 0.1683, 0.7035], ["O", 0.0094, 0.4902, 0.6543], ["O", 0.8618, 0.4894, 0.884], ["Hf", 0.3871, 0.2324, 0.7325], ["O", 0.6888, 0.3558, 0.9575], ["O", 0.1222, 0.8028, 0.9624], ["O", 0.9853, 0.7131, 0.795], ["La", 0.691, 0.6908, 0.7425], ["O", 0.1109, 0.0274, 0.7997], ["Hf", 0.1295, 0.1437, 0.6879], ["La", 0.8994, 0.563, 0.9351], ["O", 0.6937, 0.4996, 0.7745], ["O", 0.3099, 0.3282, 0.9043], ["N", 0.3331, 0.6248, 0.8734], ["O", 0.1554, 0.3245, 0.6558], ["La", 0.6154, 0.2038, 0.6838], ["O", 0.1654, 0.8704, 0.8574], ["Hf", 0.9988, 0.2939, 0.9381], ["La", 0.5997, 0.9803, 0.9341], ["Hf", 0.8148, 0.0717, 0.8727], ["O", 0.7765, 0.7921, 0.7917], ["O", 0.8551, 0.3725, 0.7071], ["La", 0.1228, 0.8599, 0.7492], ["O", 0.4761, 0.4836, 0.959], ["O", 0.9625, 0.1374, 0.9071], ["N", 0.2792, 0.7496, 0.7453], ["Hf", 0.8782, 0.2699, 0.8006], ["O", 0.9898, 0.0712, 0.8543], ["O", 0.8282, 0.6902, 0.9615], ["N", 0.3072, 0.8386, 0.7707], ["O", 0.5587, 0.1854, 0.8333], ["Hf", 0.7107, 0.3063, 0.8646], ["O", 0.5363, 0.762, 0.7621], ["O", 0.7622, 0.4447, 0.8275], ["O", 0.5457, 0.5702, 0.8946], ["O", 0.3312, 0.6463, 0.6536], ["Hf", 0.8047, 0.424, 0.7466], ["O", 0.3898, 0.9209, 0.907], ["Hf", 0.9228, 0.9631, 0.8151], ["O", 0.0144, 0.015, 0.6558], ["O", 0.1625, 0.3255, 0.9594], ["Hf", 0.1454, 0.4639, 0.8626], ["Hf", 0.3461, 0.5928, 0.743], ["O", 0.8208, 0.699, 0.6498], ["Hf", 0.2958, 0.7869, 0.8712], ["N", 0.7046, 0.2381, 0.7767], ["Hf", 0.7951, 0.6294, 0.8095], ["Hf", 0.4397, 0.4025, 0.862], ["La", 0.4925, 0.3201, 0.9319], ["Hf", 0.5832, 0.3044, 0.7983], ["O", 0.5013, 0.5243, 0.6505], ["O", 0.3954, 0.8592, 0.8341], ["O", 0.8515, 0.731, 0.8993], ["La", 0.3539, 0.5548, 0.926], ["O", 0.7948, 0.8452, 0.7032], ["O", 0.1037, 0.6197, 0.8509], ["O", 0.9126, 0.1149, 0.7935], ["O", 0.4341, 0.3458, 0.8183], ["O", 0.8233, 0.1734, 0.6558], ["Hf", 0.1568, 0.1567, 0.8839], ["Hf", 0.2309, 0.921, 0.9303], ["O", 0.7221, 0.9024, 0.844], ["O", 0.1117, 0.736, 0.9061], ["Hf", 0.6562, 0.6811, 0.6746], ["O", 0.6953, 0.3811, 0.6522], ["N", 0.487, 0.6447, 0.7055], ["La", 0.226, 0.3081, 0.7965], ["O", 0.6757, 0.8555, 0.9606], ["O", 0.4091, 0.1611, 0.7741], ["O", 0.8744, 0.7667, 0.8447], ["O", 0.999, 0.4565, 0.9609], ["Hf", 0.6987, 0.7305, 0.8736], ["O", 0.7081, 0.1556, 0.8948], ["Hf", 0.7986, 0.0126, 0.6846], ["O", 0.2302, 0.3416, 0.8524], ["O", 0.3572, 0.3848, 0.7512], ["O", 0.0739, 0.3986, 0.819], ["Hf", 0.0138, 0.357, 0.6868]]}, "definitions": "The barrier for holes is the channel's valence edge less the insulator's, and that for electrons is the insulator's conduction edge less the channel's. By our own rule, the glass's valence edge passes over one filled level for every 20 anions, which in oxides usually puts it 0.2 to 0.7 eV under the highest, and with nitrogen can put it further. Its conduction edge passes over up to as many empty levels that are spread over fewer than ten atoms.", "run_times": ["r²SCAN and HSE06 on the channel's crystal (4 atoms): 11 s on 16 vCPUs (Intel Xeon).", "melt, quench and vibrations of the glass with PET-MAD, 6 runs (95 atoms): 2,082 to 2,188 s each on 4 vCPUs (AMD EPYC).", "r²SCAN relaxation of the glass in the DFT code, 6 runs (95 atoms): 188 to 1,425 s each on 16 vCPUs (AMD EPYC, Intel Xeon).", "levels of the glass in the DFT code, once with HSE06 and twice with dielectric-dependent PBE0, 6 runs (95 atoms): 432 to 1,003 s each on 16 vCPUs (AMD EPYC, Intel Xeon).", "melt and quench of the insulator on the channel with PET-MAD, 10 runs (277 atoms): 626 to 1,708 s each on 16 vCPUs (AMD EPYC, Intel Xeon).", "r²SCAN relaxation of the stack in the DFT code, 10 runs (367 atoms): 410 to 1,575 s each on 16 vCPUs (AMD EPYC, Intel Xeon)."]}